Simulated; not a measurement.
{"formula": "PbMnCr2O8", "space_group": "C2/m", "property": "electric field gradients and quadrupole couplings", "method": {"name": "r²SCAN+U (U = 1.7 eV on Mn and 1 eV on Cr)", "program": "dft", "known_error": "In our tests on 74 crystals, none a known magnet or with a U, 83 quadrupole couplings lay typically 10% from the measured ones, but small ones can be far off, and in four salts with nearly degenerate d orbitals Fe's Mössbauer splittings were mostly 1.6 to 3 times too large."}, "notes": ["The gradients are for atoms at rest. Vzz is the tensor's principal value of largest size. A coupling is the size of eQVzz/h, for the isotope's tabulated quadrupole moment Q (Stone, IAEA, INDC(NDS)-0833, 2021). A site's number counts its element's sites in the structure's order.", "Spin–orbit coupling is left out, which can move the gradients at and beside Pb. In our tests it moved some heavy elements' by next to nothing, and Bi's in Bi₂Se₃ by over half.", "We haven't compared a gradient at Pb with measurement, so the known error doesn't cover it.", "The gradients are those of the magnetic state, whose order, uneven filling of the orbitals or slight distortion can give a site a gradient or an asymmetry that the structure's symmetry forbids. Where it makes a site's atoms differ, the largest is given. An NQR line leaves out the hyperfine field of that order, which would split it.", "The remaining notes are on the crystal's structure and ground state.", "In our tests on oxides, the gap in r²SCAN with a U missed measured ones by 0.5 eV on average, and was about as often too wide as too narrow.", "r²SCAN+U can choose the wrong magnetic order, or give one to a crystal that really has none."], "caution": "Some of these results are doubtful; see the notes after them.", "structure": {"cell": {"a": 8.597, "b": 5.638, "c": 7.299, "beta": 92.15}, "sites": [["Pb", "2a", 0, 0, 0], ["Mn", "2c", 0, 0, 0.5], ["Cr", "4i", 0.3677, 0, 0.7276], ["O", "4i", 0.2372, 0, 0.5617], ["O", "4i", 0.2875, 0, 0.9262], ["O", "8j", 0.0239, 0.2551, 0.287]], "relaxed_in": "r²SCAN+U (U = 1.7 eV on Mn and 1 eV on Cr)", "starting_structure": "a calculated one from the Alexandria database"}, "values": {"sites": {"Pb": {"Vzz_1e21_V_per_m2": -16.7, "asymmetry": 0.51}, "Mn": {"Vzz_1e21_V_per_m2": -1.14, "asymmetry": 0.95, "Vzz_axis": "at 18° to its shortest bond (to O)", "isotope": "55Mn", "quadrupole_coupling_size_MHz": 9.08, "highest_NQR_line_MHz": 2.42}, "Cr": {"Vzz_1e21_V_per_m2": 0.98, "asymmetry": 0.08, "isotope": "53Cr", "quadrupole_coupling_size_MHz": 3.54, "highest_NQR_line_MHz": 1.77}, "O1": {"Vzz_1e21_V_per_m2": 3.44, "asymmetry": 0.02, "isotope": "17O", "quadrupole_coupling_size_MHz": 2.13, "highest_NQR_line_MHz": 0.638}, "O2": {"Vzz_1e21_V_per_m2": 2.77, "asymmetry": 0.04, "isotope": "17O", "quadrupole_coupling_size_MHz": 1.72, "highest_NQR_line_MHz": 0.514}, "O3": {"Vzz_1e21_V_per_m2": 3.98, "asymmetry": 0.49, "isotope": "17O", "quadrupole_coupling_size_MHz": 2.46, "highest_NQR_line_MHz": 0.709}}}, "ground_state": {"method": "r²SCAN+U", "program": "dft", "energy_above_hull_meV_per_atom": 44, "magnetic_order": "antiferromagnetic"}, "notes_on_the_results": {"notes": ["By Löwdin's projections, Mn's d orbitals hold 5.13 electrons, and dxy + dx²−y² − (dxz + dyz)/2 − dz² is +0.01, with z along the axis of Vzz. These counts move charge from anions to cations, so they compare only between sites with like neighbours, and to about 0.03 electron. A positive imbalance makes Vzz more positive, but uneven p orbitals, which aren't counted, often outweigh it.", "Where the asymmetry is near 1, Vzz's sign and axis say little."]}, "run_times": {"this_property": ["r²SCAN+U single point with electric field gradients (24 atoms, 120 k-points, spin-polarised): 41 s on 16 vCPUs (Intel Xeon).", "r²SCAN+U single point (24 atoms, 120 k-points, spin-polarised): 48 s on 16 vCPUs (Intel Xeon).", "Together these used 24 vCPU-minutes."]}}